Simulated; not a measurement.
{"material": "amorphous Al₆₀La₄₀ oxide", "family": "amorphous high-κ oxides", "design": {"base": "Al", "second": "La", "second_percent": 40, "third": null, "third_percent": 0, "fourth": null, "fourth_percent": 0, "nitrogen": 0}, "nominal_atomic_percent": {"Al": 24.0, "La": 16.0, "O": 60.0}, "method": "One cell of this glass, which learned potentials quenched from the melt and DFT then relaxed. One cell's values scatter about the glass's. Springs kept the hot anions from pairing. So fast a quench leaves more disorder than a real glass has, and the composition may really crystallise or unmix. VASP then calculated the cells in r²SCAN+rVV10 at one k-point, without spin. A cell counts as relaxed if no force is over 0.15 eV/Å. A learned potential proposes how the ions follow a strain or a field, and directions in which it slides are pinned. That can leave one cell's modulus a fifth too high. The moduli are Voigt's averages, an upper bound. Neighbours are counted within 1.32 times the cation's usual distance to its three nearest anions, and their means are over the cations. The mean bond length averages each kind of bond's median. The formation energy is from the elements' crystals and molecules, whose runs had their own cutoff and k-meshes, with no correction. The electrons' responses are plain r²SCAN's. The spectrum is of independent electrons on a finer mesh, with the empty bands raised by HSE06's shift. Tauc's line is fitted where α is 30,000 to 200,000 per cm, and no gap is given where it ends well below the cells' lowest transitions. The index is at 633 nm, from ε∞ in a finite field, with that spectrum's dispersion.", "check_against_measurements": {"summary": "Against measurements on dense films and bulk glasses of oxides and oxynitrides, this method's mean error, and its root-mean-square error in a change, were: density 1% low and 5% (45 cases); Young's modulus 18% low and 21% (29 cases); index 1% high and 3% (34 cases); dielectric constant κ 3% low and 37% (76 cases); Tauc gap 13% low and 23% (31 cases, and 1 with no value). Over amorphous materials of all sorts, they were 1% high and 2% for 50 bond lengths, and 1% high and 13% for 53 coordination numbers. No formation energy or thermal conductivity was compared.", "properties": {"density": {"bar": "met", "least_change_taken_as_resolved": "12%"}, "Young's modulus": {"bar": "missed, with an error in a change of 21% (23% among films), against a bar of 11% and 64% for predicting no change", "least_change_taken_as_resolved": "26%"}, "refractive index": {"bar": "missed, with an error in a change of 4.1% among films, against a bar of 3.5% and 19% for predicting no change", "least_change_taken_as_resolved": "7%"}, "dielectric constant κ": {"bar": "missed, with an error in a change of 37% (45% among films), against a bar of 15% and 90% for predicting no change", "least_change_taken_as_resolved": "57%"}, "Tauc gap": {"bar": "missed, with an error in a change of 23%, against a bar of 9% and 39% for predicting no change", "least_change_taken_as_resolved": "26%"}, "mean bond length": {"bar": "missed, with an error in a change of 2.7% among films, against a bar of 2% and 22% for predicting no change", "least_change_taken_as_resolved": "4%"}, "mean coordination number": {"bar": "missed, with an error in a change of 13% (15% among films), against a bar of 10% and 69% for predicting no change", "least_change_taken_as_resolved": "17%"}}}, "atoms_in_the_cell": {"Al": 24, "La": 16, "O": 60}, "density_g_per_cm3": 4.842, "youngs_modulus_gpa": 118.903, "mean_coordination": 5.625, "mean_bond_length_angstrom": 2.184, "formation_energy_ev_per_atom": -3.483, "static_dielectric_constant": 14.949, "refractive_index": 1.875, "tauc_gap_ev": 5.99, "bulk_modulus_gpa": 102.068, "shear_modulus_gpa": 45.527, "electronic_dielectric_constant": 3.441, "hse06_gap_between_levels_at_gamma_ev": 5.414, "failures": [], "structure_from_the_learned_potential": {"cubic_cell_side_angstrom": 10.95, "positions_angstrom": {"Al": [[8.693, 10.559, 0.762], [0.767, 1.238, 6.404], [7.737, 9.668, 4.651], [0.516, 4.067, 9.427], [9.259, 8.131, 7.079], [3.336, 5.078, 7.956], [9.16, 5.47, 1.627], [2.841, 7.932, 4.062], [10.364, 8.153, 1.557], [1.823, 1.105, 2.204], [7.18, 9.324, 9.518], [9.514, 10.781, 8.425], [5.397, 9.548, 7.1], [6.513, 3.423, 4.628], [1.183, 6.787, 6.608], [2.938, 2.451, 8.078], [0.479, 5.881, 3.705], [5.796, 3.893, 9.077], [8.835, 1.343, 5.859], [3.235, 6.175, 1.821], [1.554, 3.999, 1.305], [8.019, 6.241, 3.789], [2.483, 9.138, 1.143], [6.948, 1.165, 2.534]], "La": [[8.072, 6.03, 9.518], [8.443, 2.535, 10.22], [6.295, 8.304, 1.885], [5.469, 6.559, 5.682], [0.764, 7.199, 9.907], [2.278, 9.599, 7.359], [5.683, 4.192, 1.665], [0.021, 9.726, 4.118], [3.107, 3.677, 4.577], [4.286, 7.569, 9.873], [4.327, 0.006, 4.208], [9.169, 4.544, 6.584], [9.89, 2.541, 2.948], [4.756, 0.427, 10.755], [6.046, 1.484, 7.211], [0.983, 0.563, 10.27]], "O": [[1.383, 10.829, 5.517], [9.504, 0.104, 10.19], [8.771, 0.29, 4.482], [2.879, 1.626, 3.448], [9.21, 9.022, 5.61], [6.616, 10.484, 3.242], [2.157, 2.263, 6.542], [8.7, 9.173, 8.506], [0.835, 4.268, 2.921], [2.204, 6.51, 8.079], [7.121, 10.151, 0.116], [8.419, 1.166, 1.49], [0.433, 5.641, 5.502], [7.521, 5.993, 2.086], [4.673, 8.029, 7.419], [3.615, 5.279, 6.231], [6.59, 9.952, 5.94], [8.266, 6.712, 7.233], [9.078, 9.28, 1.87], [6.122, 2.112, 9.559], [2.962, 1.069, 9.107], [0.009, 7.837, 7.495], [0.607, 9.076, 0.664], [4.367, 9.185, 0.751], [2.122, 3.913, 8.65], [0.979, 4.924, 10.897], [4.726, 5.393, 9.04], [10.689, 2.519, 9.481], [0.203, 0.161, 7.843], [0.051, 7.518, 3.052], [7.431, 7.873, 4.067], [2.46, 7.281, 0.71], [9.29, 3.877, 1.007], [7.708, 2.675, 5.791], [8.48, 0.897, 7.544], [9.594, 5.456, 3.398], [2.556, 0.035, 1.008], [7.424, 5.129, 5.009], [6.746, 4.432, 10.582], [5.206, 4.559, 3.992], [0.226, 0.651, 2.757], [10.382, 2.179, 5.749], [1.915, 8.018, 5.552], [4.506, 3.224, 7.861], [5.918, 10.176, 8.668], [2.35, 9.095, 9.585], [5.483, 1.57, 1.661], [2.402, 9.239, 2.979], [7.369, 4.115, 8.152], [2.446, 6.321, 3.427], [4.901, 6.491, 1.446], [4.19, 10.731, 6.592], [6.677, 7.76, 10.085], [5.231, 2.145, 5.052], [9.75, 6.787, 0.584], [3.228, 4.42, 1.612], [4.555, 8.179, 4.268], [7.328, 2.807, 3.167], [10.273, 5.175, 8.716], [1.269, 2.32, 1.038]]}}, "structure_relaxed_by_dft": {"cubic_cell_side_angstrom": 10.952, "positions_angstrom": {"Al": [[8.714, 10.558, 0.772], [0.774, 1.238, 6.39], [7.74, 9.674, 4.656], [0.507, 4.065, 9.427], [9.269, 8.136, 7.092], [3.336, 5.08, 7.958], [9.159, 5.461, 1.633], [2.83, 7.935, 4.062], [10.357, 8.145, 1.563], [1.823, 1.104, 2.199], [7.194, 9.331, 9.527], [9.525, 10.791, 8.427], [5.409, 9.547, 7.106], [6.52, 3.426, 4.633], [1.188, 6.784, 6.621], [2.935, 2.462, 8.064], [0.473, 5.874, 3.715], [5.798, 3.9, 9.071], [8.839, 1.337, 5.863], [3.245, 6.173, 1.821], [1.554, 3.996, 1.301], [8.028, 6.245, 3.802], [2.483, 9.134, 1.126], [6.937, 1.172, 2.518]], "La": [[8.076, 6.025, 9.519], [8.435, 2.515, 10.222], [6.308, 8.315, 1.883], [5.457, 6.566, 5.664], [0.761, 7.194, 9.92], [2.281, 9.594, 7.372], [5.698, 4.199, 1.663], [0.023, 9.727, 4.112], [3.109, 3.678, 4.573], [4.308, 7.573, 9.872], [4.315, 0.001, 4.234], [9.177, 4.538, 6.588], [9.872, 2.529, 2.949], [4.748, 0.428, 10.747], [6.044, 1.486, 7.207], [0.993, 0.565, 10.269]], "O": [[1.397, 10.82, 5.514], [9.521, 0.092, 10.197], [8.778, 0.287, 4.479], [2.874, 1.623, 3.448], [9.221, 9.025, 5.616], [6.598, 10.505, 3.249], [2.16, 2.271, 6.524], [8.706, 9.182, 8.511], [0.837, 4.27, 2.919], [2.213, 6.521, 8.095], [7.135, 10.167, 0.118], [8.421, 1.164, 1.492], [0.423, 5.648, 5.514], [7.527, 5.998, 2.1], [4.691, 8.022, 7.425], [3.596, 5.295, 6.231], [6.595, 9.98, 5.948], [8.273, 6.713, 7.241], [9.073, 9.276, 1.888], [6.095, 2.12, 9.55], [2.964, 1.085, 9.107], [0.019, 7.841, 7.52], [0.598, 9.063, 0.663], [4.373, 9.19, 0.772], [2.106, 3.918, 8.636], [0.977, 4.927, 10.894], [4.717, 5.391, 9.061], [10.677, 2.517, 9.471], [0.211, 0.165, 7.836], [0.045, 7.504, 3.057], [7.434, 7.881, 4.078], [2.474, 7.278, 0.702], [9.275, 3.872, 0.993], [7.711, 2.668, 5.786], [8.482, 0.904, 7.553], [9.594, 5.434, 3.409], [2.553, 0.028, 1.006], [7.42, 5.126, 5.011], [6.749, 4.429, 10.577], [5.204, 4.552, 3.997], [0.219, 0.649, 2.736], [10.384, 2.179, 5.735], [1.909, 8.018, 5.56], [4.497, 3.249, 7.85], [5.914, 10.166, 8.683], [2.372, 9.124, 9.616], [5.496, 1.596, 1.615], [2.386, 9.237, 2.97], [7.37, 4.111, 8.143], [2.446, 6.321, 3.424], [4.913, 6.493, 1.46], [4.194, 10.728, 6.608], [6.694, 7.765, 10.098], [5.237, 2.144, 5.056], [9.743, 6.782, 0.584], [3.232, 4.418, 1.601], [4.547, 8.201, 4.274], [7.324, 2.802, 3.168], [10.274, 5.179, 8.717], [1.282, 2.317, 1.024]]}}, "run_times": ["melt and quench on the learned potential PET-MAD-S 1.6 (with VASP's single points, to correct its pressure), 6 runs (100 atoms): 3,745 to 7,754 s each on 4 vCPUs (AMD EPYC, Intel Xeon).", "r²SCAN+rVV10 relaxation in VASP, 6 runs (100 atoms): 420 to 1,288 s each on 16 vCPUs (AMD EPYC, Intel Xeon).", "r²SCAN response to a field in VASP, 4 runs (100 atoms): 1,609 to 2,269 s each on 16 vCPUs (AMD EPYC).", "r²SCAN+rVV10 force constants in VASP, 4 runs (100 atoms): 622 to 1,197 s each on 16 vCPUs (AMD EPYC, Intel Xeon).", "r²SCAN+rVV10 elastic constants in VASP, 6 runs (100 atoms): 1,214 to 2,433 s each on 16 vCPUs (AMD EPYC, Intel Xeon).", "HSE06 levels in VASP, 4 runs (100 atoms): 202 to 430 s each on 16 vCPUs (AMD EPYC, Intel Xeon).", "r²SCAN optical spectrum in VASP, 4 runs (100 atoms): 688 to 1,226 s each on 16 vCPUs (AMD EPYC)."]}